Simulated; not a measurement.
{"formula": "NiSO4·H2O", "space_group": "C2/c", "property": "lattice thermal conductivity", "of": {"temperature_K": 300}, "method": {"name": "the phonons' Boltzmann equation with three-phonon, four-phonon and isotope scattering but none by spins, and wave-like tunnelling between branches, on forces from r²SCAN+U", "program": "The DFT code, and phono3py 4.13, with our own scripts for the force constants, the four-phonon rates and the isotopes' scattering", "known_error": "In our test of r²SCAN near 300 K on 44 crystals that are bonded in three dimensions, it lay typically 13% above single crystals' measured values and 50% above polycrystals', and one in ten was off by a factor of 2. None of those was a metal or a magnet, or held hydrogen. Our first tests had four-phonon rates from the quartic constants alone. With this record's method, on r²SCAN's or r²SCAN+rVV10's forces from the DFT code, 68 crystals' conductivities near 300 K lay a median of 12% above their measured values, and missed them by a factor of 1.3 on average. Most of those have no molecular ion."}, "notes": ["The conductivity is a mean over directions, for the perfect lattice as it is at 0 K, whether or not that survives to this temperature.", "The force constants were fitted to the forces in 40 randomly displaced supercells, with Born charges found by perturbation theory with PBEsol+U, on the crystal as relaxed in that, with a U of 6.2 eV on Ni.", "The forces are those of the antiferromagnetic state that was calculated, at 0 K. Heat that the spins carry is left out, and so is their scattering of phonons. That scattering would lower the lattice's part, above all where the spins are disordered. In our test at 300 K, MnF₂, MnO and MnTe, and NiO and Fe₂O₃ with a U, came out at 0.7 to 1.4 times their measured conductivities, but Cr₂O₃ at 3.4 times.", "The strongest bonds set the cubic forces' share, which says little of a loosely held atom.", "The carriers' medians are weighted by the heat that each mode carries, and that of the free path needn't be the product of the other two. These medians follow whichever modes still carry the heat, so more scattering can raise them.", "Branches are counted from the lowest at each wavevector.", "The phonons' mesh has 350 wavevectors, and a listed mode's share of the heat is that of all its equivalent wavevectors together. The modes nearest Γ also stand for the longer waves that the mesh misses, so their shares, and those of the lowest frequencies, depend on the mesh.", "Tunnelling between branches is in the conductivity, and is left out of the shares of the heat and of the medians.", "Hydrogen's zero-point motion is large, and its effect on the force constants is left out. In our test, r²SCAN gave LiH 1.5 times its measured conductivity, and NaH 3 times a pressed pellet's.", "An element's sites are numbered in the order in which the structure lists them.", "The heat capacity and the diffusivity too are the vibrations' alone.", "Wavevectors q are in the reciprocal axes of the conventional cell.", "The remaining notes are on the crystal's structure and ground state.", "In our tests on oxides of divalent Mn or Ni, the gap in r²SCAN with a U was mostly too narrow, by up to 1.8 eV.", "r²SCAN+U can choose the wrong magnetic order, or give one to a crystal that really has none."], "values": {"conductivity_W_per_m_K": 5.8, "conductivity_by_axis_W_per_m_K": {"a": 6.8, "b": 5.9, "c": 5.8}, "principal_conductivities_W_per_m_K": [4.4, 5.9, 7.1], "isotopically_pure_conductivity_W_per_m_K": 5.9, "conductivity_in_100_nm_grains_W_per_m_K": 4.4, "conductivity_by_axis_within_one_100_nm_grain_W_per_m_K": {"a": 5.4, "b": 4.4, "c": 4.2}, "frequency_below_which_heat_is_carried_in_100_nm_grains_cm-1": {"50%": 87, "90%": 221}, "percent_of_heat_by_the_lowest_three_branches_in_100_nm_grains": 63, "lattice_thermal_diffusivity_mm2_per_s": 2.4, "isochoric_heat_capacity_MJ_per_m3_K": 2.42, "heat_carriers": {"median_free_path_nm": 21, "median_speed_km_per_s": 2.9, "median_lifetime_ps": 7.3, "percent_of_heat_capacity_that_carries_half_the_heat": 1.6}, "frequency_below_which_heat_is_carried_cm-1": {"50%": 71, "90%": 188}, "percent_of_heat_by_frequency_cm-1": {"0 to 50": 29, "50 to 100": 40, "100 to 150": 16, "150 to 200": 7, "200 to 250": 3, "250 to 300": 2, "over 300": 4}, "percent_of_heat_by_branch": {"1": 25, "2": 27, "3": 20, "4": 6, "5": 3, "6": 3, "7 to 54": 17}, "modes_that_carry_the_most_heat": [{"branch": 3, "at": "q = (0, 1/5, 0)", "equivalent_wavevectors": 2, "frequency_cm-1": 46, "speed_km_per_s": 5.2, "lifetime_ps": 25, "percent_of_heat": 3.3}, {"branch": 3, "at": "q = (0, 0, 1/5)", "equivalent_wavevectors": 2, "frequency_cm-1": 52, "speed_km_per_s": 5.1, "lifetime_ps": 26, "percent_of_heat": 3.2}, {"branch": 3, "at": "q = (1/7, 0, 0)", "equivalent_wavevectors": 2, "frequency_cm-1": 46, "speed_km_per_s": 6.1, "lifetime_ps": 16, "percent_of_heat": 2.4}, {"branch": 2, "at": "q = (1/7, 0, 0)", "equivalent_wavevectors": 2, "frequency_cm-1": 31, "speed_km_per_s": 3.8, "lifetime_ps": 38, "percent_of_heat": 2.1}, {"branch": 3, "at": "q = (1/7, 0, −1/5)", "equivalent_wavevectors": 2, "frequency_cm-1": 68, "speed_km_per_s": 6.8, "lifetime_ps": 9.4, "percent_of_heat": 2.1}, {"branch": 1, "at": "q = (0, 1/5, 1/5)", "equivalent_wavevectors": 4, "frequency_cm-1": 41, "speed_km_per_s": 3.0, "lifetime_ps": 27, "percent_of_heat": 1.9}, {"branch": 2, "at": "q = (1/7, 0, −1/5)", "equivalent_wavevectors": 2, "frequency_cm-1": 32, "speed_km_per_s": 3.4, "lifetime_ps": 33, "percent_of_heat": 1.8}, {"branch": 2, "at": "q = (0, 1/5, 0)", "equivalent_wavevectors": 2, "frequency_cm-1": 30, "speed_km_per_s": 3.4, "lifetime_ps": 32, "percent_of_heat": 1.7}], "heat_capacity_weighted_anharmonic_linewidth_percent_of_frequency": 1.8, "cubic_forces_at_classical_thermal_displacements_percent_of_harmonic": 14, "four_phonon_percent_of_heat_carrying_phonons_scattering": 12, "tunnelling_percent_of_conductivity": 5}, "structure": {"cell": {"a": 6.762, "b": 7.693, "c": 7.409, "beta": 116.82}, "sites": [["Ni", "4c", 0.25, 0.25, 0], ["H", "8f", 0.0871, 0.0454, 0.7038], ["S", "4e", 0, 0.4107, 0.25], ["O", "4e", 0, 0.8793, 0.25], ["O", "8f", 0.0162, 0.302, 0.0943], ["O", "8f", 0.2009, 0.4767, 0.8425]], "relaxed_in": "r²SCAN+U (U = 2.4 eV on Ni)", "starting_structure": "a measured one from the Crystallography Open Database"}, "ground_state": {"method": "r²SCAN+U", "program": "dft", "energy_above_hull_meV_per_atom": 0, "magnetic_order": "antiferromagnetic"}, "notes_on_the_results": {"notes": ["The isotopes' scattering is by Tamura's formula, with each atom's density of modes from our own sum over 18,518 wavevectors, in place of phono3py's widths.", "The four-phonon rates are our own sum of the golden rule. Beside the quartic constants, their amplitude has the cubic ones in second order, which cancel much of the quartic term where stiff bonds swing.", "Resonances, which the three-phonon rates already count, are subtracted from the four-phonon ones, and a rate that then falls below zero is set to zero.", "The direction of the lowest principal value lies 19° from the normal to a and b.", "The conductivity would be 14% higher without four-phonon scattering, and 1% lower in the relaxation-time approximation.", "Our own correction for the longest sound waves, which phono3py's mesh samples poorly, gives 14% of the conductivity.", "The grains' walls are taken to scatter every phonon. The conductivity in grains includes 0.31 W/(m K) of tunnelling, which was calculated again with the walls' scattering added to the modes' widths. The values by axis within one grain include tunnelling.", "Tunnelling isn't calculated again for the mean values without four-phonon scattering and with one isotope of each element, but is held at 0.31 W/(m K).", "By the fitted force constants, the lowest optical mode at Γ is 62 cm⁻¹, with 90% of its kinetic energy on O (66% on O2 and 20% on O3); and the lowest mode of the waves that double the cell, at q = (0, 0, 1/2), is 63 cm⁻¹, with 59% of its kinetic energy on O (37% on O2 and 18% on O3), 20% on Ni and 20% on S. A mode can be low because its atoms are heavy, so these shares needn't show which atom is held most loosely.", "A separate calculation of its harmonic spectrum, by frozen waves, found no imaginary mode at its own wavevectors."]}, "run_times": {"this_property": ["Drawing of randomly displaced supercells: 2 s on 4 vCPUs (AMD EPYC).", "r²SCAN+U single point, 44 runs (spin-polarised): from 21 s (144 atoms, 2 k-points) to 1.8 min (180 atoms, 2×2×2 k-mesh) on 16 vCPUs (AMD EPYC), summing to 35 min.", "PBEsol+U single point, 2 runs (36 atoms, spin-polarised): 11 s (36 k-points) and 15 s (120 k-points) on 16 vCPUs (AMD EPYC).", "PBEsol+U relaxation (36 atoms, 36 k-points, spin-polarised, 8 steps): 20 s on 16 vCPUs (AMD EPYC).", "PBEsol+U single point with band energies, 3 runs (36 atoms, 120 k-points, spin-polarised): from 20 s (bands at 15 k-points) to 32 s (bands at 90 k-points) on 16 vCPUs (AMD EPYC), summing to 74 s.", "PBEsol+U DFPT permittivity and Born charges with their ground state (36 atoms, 36 k-points, further k-points of its own for the field's response, spin-polarised): 51 s on 16 vCPUs (AMD EPYC).", "phono3py and our own script, phonon Boltzmann transport with three-phonon scattering and randomly sampled four-phonon processes, after a fit of force constants to given forces (18 atoms, 350 three-phonon q-points): 27 min on 16 vCPUs (AMD EPYC).", "Together these used 17 vCPU-hours."]}}